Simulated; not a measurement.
{"formula": "La5RuSn2", "space_group": "Pbam", "property": "Mössbauer parameters", "of": {"nucleus": "119Sn"}, "method": {"name": "r²SCAN", "program": "dft", "known_error": "In our tests its isomer shifts missed 27 measured ones by 0.12 mm/s on average, and its splittings were typically a quarter off, and too large for tin(II)."}, "notes": ["The parameters are for atoms at rest. Velocities are for the γ ray of 23.87 keV. The splitting has the sign of eQVzz, for the excited level's tabulated quadrupole moment Q of −132 mb (Stone, IAEA, INDC(NDS)-0833, 2021).", "The isomer shift is against CaSnO₃ or SnO₂, from the density at the nucleus by a straight line that is fitted to the measured shifts of 27 sites. How well it ranks similar crystals hasn't been tested.", "Spin–orbit coupling is left out, which can move the gradients at and beside Sn. In our tests it moved some heavy elements' by next to nothing, and Bi's in Bi₂Se₃ by over half."], "values": {"sites": {"Sn": {"isomer_shift_mm_per_s": 1.87, "quadrupole_splitting_mm_per_s": -0.49, "Vzz_1e21_V_per_m2": 5.84, "asymmetry": 0.11, "Vzz_axis": "along a"}}}, "structure": {"cell": {"a": 8.375, "b": 12.643, "c": 4.826}, "sites": [["La", "2a", 0, 0, 0], ["La", "4g", 0.1253, 0.3042, 0], ["La", "4h", 0.1921, 0.5664, 0.5], ["Ru", "2c", 0, 0.5, 0], ["Sn", "4h", 0.0845, 0.8294, 0.5]], "relaxed_in": "r²SCAN", "starting_structure": "a calculated one from the Alexandria database"}, "ground_state": {"method": "r²SCAN", "program": "dft", "energy_above_hull_meV_per_atom": 0, "magnetic_order": "none"}, "notes_on_the_results": {"notes": ["By Löwdin's projections, Sn's valence shell holds 1.39 s and 3.21 p electrons, of which the p orbital along the axis of Vzz holds 1.04 electrons, and the two across it 1.08 each on average. These counts move charge from anions to cations, so they compare only between sites with like neighbours, and to about 0.03 electron. In our tests an imbalance of under 0.2 electron followed the gradient poorly. In a few test crystals an s electron was worth about +3.6 mm/s of shift, and a p electron −0.4."]}, "run_times": {"this_property": ["r²SCAN single point with electric field gradients, 2 runs (16 atoms): 17 s (160 k-points) and 31 s (384 k-points) on 16 vCPUs (AMD EPYC).", "r²SCAN single point (16 atoms, 160 k-points): 38 s on 16 vCPUs (AMD EPYC).", "Together these used 23 vCPU-minutes."]}}